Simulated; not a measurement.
{"material": "amorphous SiO₂/largely crystalline HfO₂ with an oxide layer of 50% Ti and 50% U", "family": "dipole layers between amorphous silica and largely crystalline hafnia", "design": {"dopant": "U", "codopant": "Ti", "share": 50}, "added_cations_1e14_per_cm2": {"Ti": 3.63, "U": 3.63}, "method": "Learned potentials made this structure. NEP89 quenched the two films, and PET-MAD relaxed them, and then, with every mass set to 25 u, melted the middle of the stack at 5000 K, held it at 3200 K for 4.5 ps, cooled it to 1400 K in 9 ps and then to 100 K, and relaxed it. r²SCAN at 500 eV (PAW, Γ point, dipole correction) then relaxed it for up to 12 steps, towards 0.12 eV/Å. Atoms tagged 0 stayed where the potentials put them, and those tagged 2 moved as one body. The undoped stacks' and crystalline oxides' values were calculated beforehand in the DFT code, with the same PAW files. A threshold shift is the vacuum step of a blank, which is the same stack with a layer of HfO₂, less this stack's.", "check_against_measurements": "This method missed its check: for six elements, differences between mean shifts were 0.32 V off, where 0.25 was allowed and predicting no change gives 0.44. That supports a large change's direction, and not its size. The other quantities are unchecked. Measured with Ti alone, in other stacks: about +0.25 V for 1 nm of its oxide (Maeng et al., Applied Physics Letters 96, 082905, 2010). No measured shift was compared for U.", "limits": "There is no silicon channel, gate metal or fixed charge, and the layer was put at the interface by hand. The potentials have no explicit long-range electrostatics. PET-MAD's energies favour large dipoles more than r²SCAN's do, so it probably exaggerates differences between layers. The slab's free faces can set its gap. The melt's height is fixed by an assumed volume for each oxide, which the added thickness mostly repeats.", "note": "This is one small glass. Its step scatters from glass to glass by 0.6 to 1.2 V, depending on the layer, so only the mean of many is a prediction. A state's shares are as the DFT code divides it among the atoms, and another division would give other shares.", "zero_of_the_shifts": "The blank only adds HfO₂ to HfO₂, which should shift nothing, yet its vacuum step lies 0.26 ± 0.05 V from that of the stack with no layer, for an unknown cause. So the zero of these shifts is unsure by about that much, and those from the blank were mostly more negative than the measured ones. This layer's mean shift is negative from the blank and positive from the stack with no layer, so the calculation doesn't show which way it moves a threshold.", "threshold_shift_of_all_cells_V": {"mean": -0.193, "standard_error": 0.068, "cells": 116, "mean_from_the_stack_with_no_layer": 0.072}, "r2SCAN": {"vacuum_step_hafnia_less_silica_eV": -1.274, "slab_gap_eV": 1.588, "highest_filled_state_shares": {"Si": 0.0, "O": 0.96, "Hf": 0.04, "U": 0.0, "Ti": 0.0}, "lowest_empty_state_shares": {"Si": 0.0, "O": 0.1, "Hf": 0.0, "U": 0.9, "Ti": 0.0}, "threshold_shift_V": -0.578, "largest_force_left_eV_per_angstrom": 0.141, "dopants": {"Ti": {"effective_coordination_number": 4.66, "oxygen_bond_angstrom": 1.89, "share_of_its_oxygens_on_Si": 0.42, "share_of_its_oxygens_on_Hf": 0.37}, "U": {"effective_coordination_number": 4.11, "oxygen_bond_angstrom": 1.991, "share_of_its_oxygens_on_Si": 0.19, "share_of_its_oxygens_on_Hf": 0.25}}, "Si_O_Si_bridges": 41, "oxygens_on_one_Si": 14, "O_O_bonds": 0}, "structure_from_the_learned_potentials": {"cell_angstrom": [10.5, 10.5, 30.0], "elements": "Si Si Si O O O O O Si O O O O O O O O O Si O Si O O O Si O O O O O Si O Si O O Si Si O Si Si Si O O O Si O O O Si O O Si O Si Si O O O O O O O O Si O O O Si Si O Si Si Hf O O Hf Hf O Hf O O O O O O Hf O Hf O Hf Hf O O Hf Hf O O O O Hf O O Hf O O O O Hf Hf Hf O Hf O O O O O Hf O O O O O Hf O Hf Hf O Hf O O O Hf O Hf O O O O O Hf O O O O O O O O U O O O O O O O U U Ti O O O O Ti O Ti O Ti U O O", "tags": "1010001100100101101101001010101101011000111101100110110100011001010110001221222122211212222212121222111211211122111121211121212211112222212111211111111111111111111111111111", "positions_angstrom": [[6.402, 7.724, 11.252], [5.356, 6.507, 5.974], [5.491, 1.713, 9.34], [4.18, 5.397, 5.813], [1.628, 4.806, 5.741], [1.114, 8.47, 7.908], [4.7, 2.654, 10.366], [2.783, 3.789, 11.764], [8.049, 5.33, 6.185], [6.78, 2.412, 8.638], [2.38, 3.184, 16.708], [6.089, 2.103, 6.121], [2.906, 4.525, 8.037], [4.41, 6.0, 14.627], [0.042, 10.028, 6.109], [7.923, 3.645, 11.768], [6.366, 1.817, 17.624], [6.75, 5.894, 5.38], [3.042, 5.589, 9.223], [5.472, 7.822, 12.589], [1.043, 8.726, 6.315], [5.547, 7.862, 9.887], [2.514, 9.02, 5.756], [9.442, 9.755, 8.442], [0.236, 1.899, 9.571], [4.476, 9.098, 7.66], [6.662, 4.763, 14.602], [7.927, 3.803, 6.694], [6.198, 6.882, 16.303], [8.487, 1.21, 6.891], [9.092, 3.865, 10.703], [1.099, 1.166, 15.704], [0.017, 8.71, 9.065], [0.008, 4.12, 11.531], [3.513, 2.834, 6.1], [3.582, 7.356, 15.011], [8.892, 9.077, 14.566], [0.571, 7.324, 5.655], [4.574, 1.642, 6.473], [4.758, 7.742, 8.494], [5.778, 8.95, 13.714], [9.295, 2.633, 9.681], [6.059, 0.527, 10.291], [3.76, 2.775, 13.95], [0.358, 5.767, 6.094], [1.457, 2.937, 9.722], [2.199, 7.627, 14.19], [5.62, 6.753, 7.556], [9.351, 6.058, 8.62], [1.71, 5.534, 10.141], [8.795, 5.076, 9.724], [4.083, 9.208, 6.079], [4.298, 5.201, 10.164], [1.478, 4.093, 10.852], [9.804, 0.37, 7.313], [9.667, 7.402, 9.418], [4.896, 7.964, 5.354], [0.142, 5.61, 7.715], [4.504, 1.344, 8.078], [7.375, 9.03, 11.289], [7.319, 8.797, 14.274], [0.369, 1.413, 8.017], [4.37, 0.25, 5.655], [4.327, 3.963, 11.213], [9.456, 5.36, 5.359], [4.63, 6.816, 18.823], [3.315, 7.041, 8.66], [5.646, 5.528, 15.615], [6.831, 0.037, 11.632], [8.207, 6.273, 7.506], [3.06, 4.377, 6.413], [7.349, 2.369, 7.102], [6.236, 8.012, 17.919], [9.784, 5.262, 24.589], [6.288, 8.069, 24.645], [7.859, 0.133, 20.476], [1.038, 9.22, 24.214], [9.786, 0.012, 24.591], [8.035, 3.97, 24.218], [10.296, 4.795, 15.854], [1.036, 7.75, 22.823], [1.034, 5.226, 22.631], [2.785, 5.262, 24.585], [5.634, 3.896, 20.006], [4.538, 9.26, 18.051], [2.786, 1.386, 23.115], [6.916, 9.022, 19.817], [8.038, 9.219, 24.218], [6.283, 2.82, 24.646], [6.285, 1.383, 23.12], [1.036, 3.97, 24.213], [8.034, 2.499, 22.832], [0.429, 7.293, 12.381], [2.787, 6.636, 23.115], [8.136, 7.425, 20.386], [4.544, 10.476, 22.632], [1.647, 0.593, 13.163], [2.787, 8.072, 24.641], [4.541, 5.226, 22.633], [4.536, 3.97, 24.216], [3.829, 0.816, 16.049], [2.835, 6.304, 21.04], [0.738, 10.152, 20.586], [8.037, 7.749, 22.829], [9.46, 9.156, 20.564], [7.672, 1.973, 15.307], [8.035, 5.223, 22.635], [2.829, 8.08, 18.33], [2.17, 0.92, 17.462], [3.052, 4.834, 17.56], [4.539, 7.75, 22.827], [9.784, 1.384, 23.118], [0.551, 3.819, 19.677], [9.689, 1.259, 20.953], [1.956, 8.788, 19.975], [7.828, 4.47, 16.87], [8.035, 10.474, 22.636], [6.699, 3.661, 18.264], [6.285, 5.26, 24.592], [1.982, 9.507, 17.283], [5.803, 10.389, 12.927], [3.344, 4.15, 19.387], [1.034, 10.475, 22.631], [9.838, 2.385, 19.159], [9.789, 8.072, 24.641], [4.381, 2.166, 20.314], [4.54, 9.22, 24.216], [1.034, 2.499, 22.824], [1.064, 5.543, 20.356], [6.162, 1.262, 20.883], [6.688, 9.872, 16.943], [0.891, 0.916, 18.987], [6.287, 6.634, 23.119], [4.537, 2.501, 22.826], [9.785, 6.635, 23.117], [6.286, 0.01, 24.594], [2.787, 0.013, 24.584], [1.506, 4.707, 13.934], [2.784, 2.822, 24.639], [6.364, 6.574, 21.025], [4.657, 5.624, 20.459], [1.755, 6.209, 18.538], [9.786, 2.822, 24.643], [9.882, 6.478, 20.907], [9.803, 9.735, 13.333], [8.537, 0.585, 18.658], [9.66, 7.646, 14.816], [5.401, 4.327, 12.329], [7.763, 6.878, 18.597], [2.248, 2.118, 14.565], [8.11, 0.928, 12.096], [0.79, 9.148, 10.394], [3.944, 1.285, 18.584], [8.177, 3.343, 19.441], [7.203, 6.352, 11.564], [9.058, 10.072, 15.832], [8.976, 5.108, 13.705], [8.852, 3.536, 15.391], [1.473, 9.03, 12.384], [7.064, 4.944, 12.718], [9.46, 2.252, 17.092], [3.178, 9.084, 11.804], [10.08, 2.35, 13.826], [3.109, 6.928, 16.531], [8.112, 0.762, 16.852], [2.763, 1.403, 21.051], [9.854, 1.022, 12.622], [0.198, 1.05, 10.976], [5.085, 0.403, 17.258], [0.306, 6.096, 14.148], [5.039, 4.605, 16.886], [4.585, 8.68, 14.811]]}, "structure_after_r2SCAN": {"cell_angstrom": [10.5, 10.5, 30.0], "elements": "Si Si Si O O O O O Si O O O O O O O O O Si O Si O O O Si O O O O O Si O Si O O Si Si O Si Si Si O O O Si O O O Si O O Si O Si Si O O O O O O O O Si O O O Si Si O Si Si Hf O O Hf Hf O Hf O O O O O O Hf O Hf O Hf Hf O O Hf Hf O O O O Hf O O Hf O O O O Hf Hf Hf O Hf O O O O O Hf O O O O O Hf O Hf Hf O Hf O O O Hf O Hf O O O O O Hf O O O O O O O O U O O O O O O O U U Ti O O O O Ti O Ti O Ti U O O", "tags": "1010001100100101101101001010101101011000111101100110110100011001010110001221222122211212222212121222111211211122111121211121212211112222212111211111111111111111111111111111", "positions_angstrom": [[6.359, 7.771, 11.25], [5.356, 6.507, 5.974], [5.48, 1.726, 9.332], [4.18, 5.397, 5.813], [1.628, 4.806, 5.741], [1.114, 8.47, 7.908], [4.707, 2.672, 10.37], [2.754, 3.775, 11.785], [8.049, 5.33, 6.185], [6.78, 2.412, 8.638], [2.319, 3.676, 16.279], [6.089, 2.103, 6.121], [2.906, 4.525, 8.037], [4.272, 6.082, 14.554], [0.042, 10.028, 6.109], [7.873, 3.692, 11.753], [5.938, 1.991, 17.649], [6.75, 5.894, 5.38], [3.02, 5.589, 9.224], [5.388, 7.864, 12.558], [1.043, 8.726, 6.315], [5.516, 7.91, 9.889], [2.514, 9.02, 5.756], [9.442, 9.755, 8.442], [0.214, 1.828, 9.608], [4.476, 9.098, 7.66], [6.575, 4.891, 14.586], [7.927, 3.803, 6.694], [5.986, 7.04, 16.231], [8.487, 1.21, 6.891], [9.067, 3.844, 10.699], [0.878, 1.478, 15.934], [0.017, 8.71, 9.065], [-0.022, 4.067, 11.537], [3.513, 2.834, 6.1], [3.435, 7.429, 14.939], [8.703, 9.155, 14.664], [0.571, 7.324, 5.655], [4.574, 1.642, 6.473], [4.758, 7.742, 8.494], [5.644, 9.007, 13.685], [9.277, 2.576, 9.725], [6.025, 0.52, 10.266], [3.686, 2.632, 13.932], [0.358, 5.767, 6.094], [1.443, 2.856, 9.782], [2.077, 7.717, 14.072], [5.62, 6.753, 7.556], [9.351, 6.058, 8.62], [1.674, 5.492, 10.132], [8.812, 5.049, 9.707], [4.083, 9.208, 6.079], [4.258, 5.212, 10.191], [1.453, 4.057, 10.863], [9.804, 0.37, 7.313], [9.661, 7.404, 9.422], [4.896, 7.964, 5.354], [0.142, 5.61, 7.715], [4.504, 1.344, 8.078], [7.343, 9.064, 11.325], [7.157, 8.842, 14.304], [0.369, 1.413, 8.017], [4.37, 0.25, 5.655], [4.291, 3.962, 11.224], [9.456, 5.36, 5.359], [4.226, 6.807, 18.74], [3.315, 7.041, 8.66], [5.512, 5.65, 15.554], [6.772, 0.071, 11.626], [8.207, 6.273, 7.506], [3.06, 4.377, 6.413], [7.349, 2.369, 7.102], [5.828, 8.092, 17.895], [9.364, 5.343, 24.54], [5.867, 8.15, 24.595], [7.437, 0.198, 20.442], [0.617, 9.301, 24.164], [9.366, 0.093, 24.541], [7.615, 4.05, 24.169], [10.137, 4.838, 15.795], [0.616, 7.831, 22.774], [0.614, 5.306, 22.582], [2.364, 5.343, 24.536], [5.341, 3.986, 20.013], [4.083, 9.315, 17.942], [2.366, 1.467, 23.066], [6.544, 9.067, 19.709], [7.618, 9.3, 24.169], [5.863, 2.9, 24.596], [5.865, 1.464, 23.071], [0.615, 4.051, 24.164], [7.613, 2.579, 22.782], [0.131, 7.571, 12.462], [2.366, 6.717, 23.066], [7.71, 7.452, 20.353], [4.124, 10.556, 22.583], [1.343, 0.735, 13.331], [2.367, 8.153, 24.591], [4.121, 5.307, 22.584], [4.116, 4.051, 24.166], [3.429, 0.858, 16.037], [2.43, 6.356, 20.964], [0.299, 10.188, 20.563], [7.616, 7.83, 22.78], [9.05, 9.192, 20.508], [7.375, 2.047, 15.328], [7.615, 5.304, 22.586], [2.437, 8.043, 18.336], [1.794, 0.558, 17.453], [2.918, 5.042, 17.494], [4.118, 7.831, 22.778], [9.363, 1.465, 23.068], [0.259, 3.828, 19.688], [9.302, 1.305, 20.91], [1.625, 8.936, 19.897], [7.661, 4.53, 16.851], [7.615, 10.554, 22.586], [6.421, 3.834, 18.289], [5.865, 5.341, 24.543], [1.435, 9.231, 17.113], [5.714, 10.434, 12.89], [3.077, 4.147, 19.284], [0.614, 10.556, 22.582], [9.516, 2.427, 19.137], [9.369, 8.152, 24.592], [3.959, 2.251, 20.215], [4.119, 9.301, 24.166], [0.613, 2.58, 22.775], [0.66, 5.586, 20.32], [5.759, 1.321, 20.817], [6.301, 9.997, 16.96], [0.473, 0.872, 18.905], [5.867, 6.714, 23.07], [4.116, 2.581, 22.776], [9.365, 6.716, 23.068], [5.866, 0.091, 24.545], [2.367, 0.093, 24.534], [1.338, 4.942, 13.782], [2.364, 2.903, 24.59], [5.909, 6.692, 20.996], [4.276, 5.648, 20.453], [1.421, 6.23, 18.475], [9.366, 2.902, 24.593], [9.476, 6.528, 20.826], [9.617, 9.856, 13.476], [8.108, 0.732, 18.662], [9.477, 7.736, 14.974], [5.339, 4.341, 12.361], [7.211, 6.776, 18.631], [2.112, 2.27, 14.662], [8.024, 0.992, 12.093], [0.87, 9.098, 10.365], [3.494, 1.24, 18.568], [7.922, 3.49, 19.413], [7.151, 6.39, 11.51], [8.774, 10.126, 15.956], [8.87, 5.237, 13.656], [8.62, 3.606, 15.384], [1.344, 9.153, 12.392], [6.995, 5.001, 12.668], [9.137, 2.315, 17.071], [3.042, 9.47, 11.945], [9.81, 2.47, 13.888], [2.902, 6.992, 16.437], [7.765, 0.87, 16.832], [2.36, 1.537, 20.999], [9.744, 1.097, 12.698], [0.134, 0.942, 11.013], [4.738, 0.537, 17.262], [0.11, 6.233, 14.183], [4.923, 4.76, 16.844], [4.412, 8.762, 14.743]]}, "run_times": ["melt and quench of 2 cells with the learned potential PET-MAD, 64 runs (172 atoms): 2,239 to 7,518 s each on 4 vCPUs (AMD EPYC, Intel Xeon).", "r²SCAN relaxation, 127 runs (172 atoms): 419 to 7,161 s each on 16 vCPUs (AMD EPYC, Intel Xeon).", "HSE06 single point, 3 runs (172 atoms): 728 to 854 s each on 16 vCPUs (AMD EPYC)."]}